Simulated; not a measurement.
{"formula": "LaCuSe2", "space_group": "P2_1/c", "property": "point defect", "of": {"defect": "F on Se's site", "site": ["Se", "4e", 0.0901, 0.7249, 0.4985]}, "method": {"name": "HSE06 supercell at one k-point, with the atoms held where r²SCAN left them after a search in PBEsol, and corrected for its size", "program": "VASP 6.6.1, with our DFT code for the band gap and the permittivities, and pydefect 0.10.1 for the correction"}, "notes": ["Charges from +1 to −1 were calculated, in a supercell of 48 atoms whose images lie 10.2 Å apart. There, at one mean-value k-point, away from Γ, VASP relaxed twelve defect structures with PBEsol, and then, with r²SCAN, the best at each charge that the defect held. A relaxation stops, often at its first step in the second functional, once it is predicted to gain under 4 meV more in the first or 8 meV in the second, and that gain is counted. One that runs out of steps may have up to 50 meV left. The size correction (after Kumagai and Oba) uses a static permittivity of 17 to 21 by axis. Of two sites it is on the one that is lowest at a charge of +1, by 0.57 eV in PBEsol. Its other charges were started only there, and on another site its levels may differ.", "Only the nearest neighbours are listed, so longer bonds may be left out.", "A shallow level's depth isn't the hybrid's own, since the model takes its mass and permittivity from the study in r²SCAN.", "The remaining notes are on the crystal's structure and ground state.", "r²SCAN puts Cu's and Ag's filled d levels too high, so such a compound's gap is typically 0.6 to 1.1 eV too narrow, and can close."], "caution": "Some of these results are doubtful; see the notes after them.", "values": {"host_band_gap_eV": 1.72, "stable_charges": [1, 0], "transition_levels": [{"charges": "+1/0", "above_valence_band_eV": 1.71, "below_conduction_band_eV": 0.02, "kind": "shallow donor"}]}, "structure": {"cell": {"a": 6.853, "b": 7.596, "c": 7.24, "beta": 97.26}, "sites": [["La", "4e", 0.191, 0.0503, 0.2999], ["Cu", "4e", 0.4314, 0.6571, 0.452], ["Se", "4e", 0.0901, 0.7249, 0.4985], ["Se", "4e", 0.4088, 0.1144, 0.7229]], "relaxed_in": "r²SCAN", "starting_structure": "a measured one from the Crystallography Open Database"}, "ground_state": {"method": "r²SCAN", "program": "our DFT code", "energy_above_hull_meV_per_atom": 0, "magnetic_order": "none"}, "notes_on_the_results": {"notes": ["VASP then ran HSE06 on three of the defect's structures and on the perfect cell, with the atoms held. Those are the states that were stable in r²SCAN or might become so, and the hybrid hasn't tested any other charge. The valence-band top is the perfect cell's highest level, moved by r²SCAN's step from its k-point to the true top, and the gap of 1.7 eV is HSE06's by our DFT code.", "As the Fermi level rises through the gap, the defect's charge goes from +1 to 0. (+1/0) is shallow: no deeper state of its electron was found, and a hydrogen-like model with a calculated band mass of 0.43 free-electron masses binds it by roughly 0.016 eV. No negative state was found to be stable in the gap (though the crossing (+1/−1) lies only 0.25 eV inside the conduction band).", "Counting from the valence-band top, the study from r²SCAN's energies, in the same gap, has (+1/0) shallow, about 0.016 eV from the conduction-band bottom by a hydrogen-like model.", "At a charge of +1, it has 2 La at 2.40 Å, where Se had 1 Cu at 2.46 Å and 4 La at 2.98 to 3.08 Å (of which 2 La are now 3.32 to 3.91 Å away and 1 Cu is now 3.54 Å away), and lies 0.9 Å off the site.", "In HSE06 some of the charge is in a band at a charge of 0, so that state is left out.", "Much of the conduction-band bottom lies on La, whose 4f levels r²SCAN misplaces, so the defect's levels are less sure than usual. At a charge of −1 the extra electrons spread widely from each of the search's usual starting structures that settled in PBEsol, whose conduction band lies too low. So four distorted starting structures were relaxed again at a k-point where that band lies 0.21 eV higher. The lowest structure that kept those electrons localised was relaxed in r²SCAN at the usual k-point, and kept them there too.", "These further numbers aren't settled. A state at a charge of 0 isn't counted, since some of the charge is in a band. If it is counted, then by HSE06's own states, at +1, 0 and −1, (+1/0) lies 0.19 eV inside the conduction band. The energy of so spread an electron depends on the cell. At its one k-point, the perfect crystal's lowest empty level lies 0.39 eV above the conduction-band bottom, and the electron gains up to 0.12 eV by exchange with itself."], "on_the_method": {"known_error": "Twenty donors' levels were 0.13 eV from measured ones on average, but the eight deeper than 0.1 eV were 0.3 off and the worst 1.2."}}, "run_times": {"this_property": ["Our DFT code, r²SCAN single point (16 atoms, 36 k-points): 19 s on 4 vCPUs (AMD EPYC).", "Our DFT code, HSE06 single point with band energies (16 atoms, 40 k-points, bands at 1 k-point): 4.7 min on 16 vCPUs (AMD EPYC).", "Our DFT code, r²SCAN single point with band energies (16 atoms, 60 k-points, bands at 4 k-points): 26 s on 4 vCPUs (AMD EPYC).", "Our DFT code, r²SCAN DFPT Γ-point phonons, permittivity and Born charges with their ground state (16 atoms, 60 k-points, further k-points of its own for the field's response): 4.2 min on 16 vCPUs (AMD EPYC).", "pydefect, finite-size charge corrections, 14 runs: 1 to 2 s each on 4 vCPUs, summing to 26 s.", "Its runs, timed or not, include those on the perfect crystal, and the semilocal search for the defect's structures."]}}